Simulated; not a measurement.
{"formula": "K2MnF4", "space_group": "I4/mmm", "property": "band gap and magnetic moments under pressure", "method": {"name": "r²SCAN+U (U = 1.7 eV on Mn), from cells of slightly less and more volume with the shape and atoms relaxed, at 0 K", "program": "dft", "known_error": "In our tests of r²SCAN on nine mostly stiff crystals without moments, the gap's dE/d ln V was on average 1.0 eV from the measured one and its dE/dP 7 meV per GPa, though a soft crystal's error per GPa can be many times that, and those tests say nothing of a magnet's slopes."}, "notes": ["The remaining notes are on the crystal's structure and ground state.", "In our tests on five chlorides and bromides, the gap in r²SCAN with a U was up to 1.5 eV too narrow. We have tested no fluoride, whose gap may be several eV too narrow.", "r²SCAN+U can choose the wrong magnetic order, or give one to a crystal that really has none."], "caution": "The crystal's structure or ground state is in some doubt; see the notes after the results.", "structure": {"cell": {"a": 4.176, "c": 13.204}, "sites": [["K", "4e", 0, 0, 0.3546], ["Mn", "2a", 0, 0, 0], ["F", "4c", 0, 0.5, 0], ["F", "4e", 0, 0, 0.1597]], "relaxed_in": "r²SCAN+U (U = 1.7 eV on Mn)", "starting_structure": "a calculated one from the Materials Project"}, "values": {"gap_slope_with_pressure_meV_per_GPa": 27.6, "gap_slope_with_log_volume_eV": -1.34, "least_direct_gap_slope_with_log_volume_eV": -1.38, "log_moment_slope_with_log_volume": 0.05, "hydrostatic_bulk_modulus_GPa": 48.6}, "ground_state": {"method": "r²SCAN+U", "program": "dft", "energy_above_hull_meV_per_atom": 1, "band_gap_eV": 3.81, "magnetic_order": "antiferromagnetic"}, "notes_on_the_results": {"notes": ["With 2% less and more volume (steps of 0.02 in ln V), and the shape and atoms relaxed, in the same magnetic order, the pressure changes by +1.03 and −0.92 GPa, which is a bulk modulus of 48.6 GPa. Each 1% of volume changes a by 0.34% and c by 0.31%.", "The r²SCAN+U gap changes by +27 meV when squeezed and by −27 meV when stretched, so dE/d ln V is −1.34 eV and dE/dP is 27.6 meV per GPa.", "The least direct gap changes by +28 meV when squeezed and by −28 meV when stretched, so its dE/d ln V is −1.38 eV and its dE/dP is 28.3 meV per GPa.", "The integral of the spin density's size, which is 0.70 μB per atom, changes by −0.10% when squeezed and by +0.10% when stretched, so d ln m/d ln V is 0.05.", "The remaining notes are on the crystal's structure and ground state.", "Learned potentials relaxed some other structures of this formula and put them higher, and DFT didn't calculate them, so one may still be lower."]}, "run_times": {"this_property": ["r²SCAN+U relaxation in a fixed cell, 6 runs (14 atoms, 200 k-points, spin-polarised): from 15 s (3 steps) to 28 s (4 steps) on 16 vCPUs (AMD EPYC), summing to 2.0 min.", "r²SCAN+U single point with band energies, 3 runs (14 atoms, 200 k-points, bands at 36 k-points, spin-polarised): 13 to 15 s each on 16 vCPUs (AMD EPYC), summing to 43 s.", "Together these used 44 vCPU-minutes."]}}